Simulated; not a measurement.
{"formula": "Gd4C2Br3", "space_group": "Pnma", "property": "optical response and colour of a metal", "method": {"name": "r²SCAN", "program": "dft", "known_error": "In our tests on 21 metals, its reflectance near 633 nm missed the measured one by 4 percentage points in the median, but by 19 to 28 in copper, TiN and AuAl₂, and in an earlier test by 38 in VN."}, "notes": ["The spectrum is that of independent particles, without local fields or spin–orbit coupling. The free electrons' damping isn't calculated, but taken as 0.1 eV. The transitions between bands are smeared by 0.1 eV, and their lifetimes, which would smooth peaks and dips, are left out.", "A reflectance is a flat surface's at normal incidence, and the colour is that of its mirror reflection in daylight. They and ε are means over polarisations. The film is free-standing and has that mean ε, and the sunlight is AM1.5G. The sphere is far smaller than the wavelength, and a value for a range is a mean over photon energy.", "These are the figures of the magnetic order that is given, and can change much with that order. The plasma energy and colour can be far off if the moments are false. r²SCAN misplaces the f levels of Gd, so the transitions from or to them are unreliable.", "The lowest plasmon is taken as the first energy at which ε₁ rises through zero with an ε₂ under 2, or under 5 if that zero is sharp. The strongest peak of energy loss can lie far higher. Over 8 eV ε₁ often grazes zero, so the plasmon can be many eV wide, and another zero could have counted. Its energy hasn't been tested against measurement.", "The remaining notes are on the crystal's structure and ground state.", "Without a U, r²SCAN can turn an insulating oxide or halide with moments into a metal.", "r²SCAN can choose the wrong magnetic order in a metal."], "caution": "The crystal's structure or ground state is in some doubt; see the notes after the results.", "values": {"unscreened_plasma_energy_of_free_electrons_eV": 1.96, "least_unscreened_plasma_energy_over_polarisations_eV": 0.04, "polarisation_of_plasmon_and_onset": "along b", "lowest_plasmon_eV": 16.56, "interband_onset_eV": null, "reflectance_percent": {"450 nm": 23, "550 nm": 22, "633 nm": 24, "650 nm": 24}, "permittivity_at_633_nm": {"ε1": 6.3, "ε2": 4.1}, "interband_ε2": {"0.5 eV": 6.0, "0.75 eV": 1.8, "1 eV": 2.3, "1.25 eV": 2.0, "1.5 eV": 2.3, "2 eV": 4.0, "3 eV": 4.9, "5 eV": 4.3}, "colour_CIELAB": {"L*": 55, "a*": 2, "b*": -1, "C*": 3}, "sunlight_absorbed_by_an_opaque_piece_percent": 74, "daylight_through_a_10_nm_film_percent": 64, "width_of_hyperbolic_range_eV": 0.61, "absorption_of_a_small_sphere_in_water_um2_per_um3": {"400 to 700 nm": 9.7, "700 to 1350 nm": 5.3}, "mean_interband_ε2_from_800_to_2500_nm": 2.3}, "structure": {"cell": {"a": 10.9, "b": 3.737, "c": 20.598}, "sites": [["Gd", "4c", 0.1045, 0.25, 0.1704], ["Gd", "4c", 0.1291, 0.25, 0.7559], ["Gd", "4c", 0.1313, 0.25, 0.9206], ["Gd", "4c", 0.1363, 0.25, 0.3313], ["C", "4c", 0.3713, 0.25, 0.3447], ["C", "4c", 0.3807, 0.25, 0.749], ["Br", "4c", 0.3687, 0.25, 0.142], ["Br", "4c", 0.3699, 0.25, 0.5458], ["Br", "4c", 0.3848, 0.25, 0.9452]], "relaxed_in": "r²SCAN", "starting_structure": "a measured one from the Crystallography Open Database"}, "ground_state": {"method": "r²SCAN", "program": "dft", "energy_above_hull_meV_per_atom": 0, "magnetic_order": "antiferromagnetic", "kind_of_order_is_decided_in_this_method": false}, "notes_on_the_results": {"notes": ["The free electrons' plasma energy is 1.96 eV (2.2 along a, 2.6 along b and 0.0 along c). The plasmon is given for light polarised along b, where the crystal conducts best. That polarisation's ε₁ first rises through zero at 0.90 eV, but with an ε₂ of 2.9 that is too damped to count as a plasmon. With such a loss a zero counts only if its width is under a fifth of its energy, and this one's width is 0.31 eV. The lowest zero that is sharp, or has little loss, is the plasmon at 16.56 eV. By axis, the lowest plasmons are: 1.01 eV along a, none under 8 eV (a zero at 0.90 eV is too damped) along b and none under 8 eV along c.", "Up to 8 eV, the mean ε₂ of the transitions between bands has a local peak of 5.1 at 3.2 eV. For light polarised along b, the ε₂ of the transitions between bands is already over 1 at 0.3 eV, the lowest energy that is looked at, so no onset is given. A clear window, in which it stays under 1 just above the plasmon, is looked for only where the plasmon lies under 5 eV.", "At 633 nm, depending on the polarisation, it reflects 24% along a, 22% along b and 26% along c, a contrast of 4 points.", "Between 0.5 and 5 eV, a small sphere of it in water absorbs with its most prominent peak at 0.85 eV, where its cross-section for each volume is 21 μm² per μm³ and ε is −3.7 + 2.1i for the polarisation that absorbs most. By 5 eV that cross-section has risen further, to 28. The sphere's plasmon needs ε₁ near −3.5 and a small ε₂.", "From 0.3 eV, the lowest energy that is looked at, to 0.91 eV the crystal is hyperbolic: ε₁ is negative for one polarisation and positive for another, and in both larger in size than ε₂. The loss matters least at 0.68 eV, where ε is −11 + 4.2i along a, −7.8 + 3.7i along b and 10 + 1.8i along c. Its upper end is set by the negative ε₁, and just beyond it ε is −1.8 + 1.9i along a.", "The remaining notes are on the crystal's structure and ground state.", "The magnetic order is undecided, since the lowest states are too close to rank with confidence."]}, "run_times": {"this_property": ["r²SCAN single point with independent-particle optics (36 atoms, 112 k-points, 56-point k-mesh for the optics, 629 bands, k·p interpolation between the k-points, spin-polarised): 25 min on 32 vCPUs (Intel Xeon)."]}}